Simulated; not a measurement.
{"formula": "CeGdCu2O2Te2", "space_group": "P4mm", "property": "orbital make-up of the electronic states", "method": {"name": "r²SCAN, with Löwdin's projections of the states", "program": "our DFT code", "known_error": "In our tests on 61 crystals, our DFT code and VASP agreed within 0.05 eV on a centre and 1 point on a share nine times in ten, but another choice of orbitals often changes a share by 10 to 60% of itself, and typically moves a centre by 0.1 eV, or by 0.3 for an early metal's d and 0.7 for a metal's p."}, "notes": ["Our DFT code projects the states on free atoms' orbitals, made orthogonal by Löwdin's method, and our own script averages over energy, so counts and shares are approximate.", "A shell's centre is the mean energy of the middle 80% of its filled states, over all its element's atoms, and its marks are the means around their 10% and 90% points. Its count includes its share of the bonds, so a formally empty shell has one too.", "What a shell has below the lowest energy that is counted, as in the 2s bands of N, O and F, is left out, so its count can be short.", "r²SCAN puts Gd's filled 4f states about 3 eV too high, and its empty ones too low.", "Energies are from the valence-band top, and states are counted down to −12 eV, or −17 for Te 5s. A shell may have gaps between its marks, so its centre is a mean and needn't be a level. Weight in a distant band can pull a mark far out, and the centre too.", "The shares of the highest filled and the lowest empty state are means over any states that are degenerate with them. Those within 0.3 eV can differ, since a flatter band nearby can outweigh that state.", "The rest of the states lies in shells that aren't named, such as most elements' outer s, or in no orbital, as between the atoms. Most metals' empty p shells aren't projected on, so their neighbours' counts and shares take in part of that weight.", "The d shells of Ce and Gd are wide enough to take in part of the neighbours' states, so their weight in the filled states can be too high.", "The remaining notes are on the crystal's structure and ground state.", "r²SCAN leaves the 4f electron of trivalent Ce at the Fermi level, which can make an insulator a metal. A partly filled 4f shell has several states in r²SCAN, and a calculation can end in one that is up to 0.1 eV per atom above the lowest.", "Beside the open 4f shell of trivalent Ce, Eu or Yb, the gap in r²SCAN usually opens at the 4f levels, and was 4 to 8 times too narrow in our tests on five oxides.", "r²SCAN can choose the wrong magnetic order, or give one to a crystal that really has none."], "caution": "The crystal's structure or ground state is in some doubt; see the notes after the results.", "values": {"filled_shells": {"Ce 5d": {"electrons_per_atom": 1.3, "centre_eV": -4.92, "lower_mark_eV": -6.1, "upper_mark_eV": -2.1}, "Ce 4f": {"electrons_per_atom": 1.2, "centre_eV": -0.44, "lower_mark_eV": -4.1, "upper_mark_eV": 0.0}, "Gd 5d": {"electrons_per_atom": 1.3, "centre_eV": -4.94, "lower_mark_eV": -6.1, "upper_mark_eV": -2.3}, "Gd 4f": {"electrons_per_atom": 7.1, "centre_eV": -5.81, "lower_mark_eV": -6.0, "upper_mark_eV": -5.2}, "Cu 3d": {"electrons_per_atom": 9.8, "centre_eV": -2.95, "lower_mark_eV": -4.2, "upper_mark_eV": -1.7}, "O 2p": {"electrons_per_atom": 4.8, "centre_eV": -4.86, "lower_mark_eV": -6.0, "upper_mark_eV": -3.8}, "Te 5s": {"electrons_per_atom": 1.7, "centre_eV": -12.32, "lower_mark_eV": -12.8, "upper_mark_eV": -9.4}, "Te 5p": {"electrons_per_atom": 4.8, "centre_eV": -3.85, "lower_mark_eV": -6.0, "upper_mark_eV": -1.3}}, "shares_within_0.3_eV_of_the_valence_band_top_percent": {"Ce 4f": 95, "Te 5p": 1, "Ce 5d": 1, "O 2p": 1, "Cu 3d": 1, "Gd 5d": 1, "the rest": 1}, "shares_within_0.3_eV_of_the_conduction_band_bottom_percent": {"Ce 4f": 85, "Ce 5d": 6, "Gd 4f": 2, "Gd 5d": 1, "Te 5p": 1, "Cu 3d": 1, "the rest": 3}, "shares_of_the_highest_filled_state_percent": {"Ce 4f": 97, "Te 5p": 1, "Ce 5d": 1}, "shares_of_the_lowest_empty_state_percent": {"Ce 4f": 73, "Ce 5d": 15, "Gd 5d": 1, "Cu 3d": 1, "Gd 4f": 1, "O 2p": 1, "the rest": 8}}, "structure": {"cell": {"a": 4.078, "c": 9.375}, "sites": [["Ce", "1a", 0, 0, 0], ["Gd", "1b", 0.5, 0.5, 0.2427], ["Cu", "2c", 0.5, 0, 0.6217], ["O", "2c", 0.5, 0, 0.1279], ["Te", "1a", 0, 0, 0.4414], ["Te", "1b", 0.5, 0.5, 0.8006]], "relaxed_in": "r²SCAN", "starting_structure": "a calculated one from the Open Quantum Materials Database"}, "ground_state": {"method": "r²SCAN", "program": "our DFT code", "energy_above_hull_meV_per_atom": 29, "magnetic_order": "antiferromagnetic"}, "notes_on_the_results": {"notes": ["These states are calculated without spin–orbit coupling, which would split Ce 4f, Gd 4f and Te 5p.", "The remaining notes are on the crystal's structure and ground state.", "In its magnetic order, a distortion shifts atoms by up to 0.02 Å, which is averaged out in the structure that is given."]}, "run_times": {"this_property": ["Our DFT code, r²SCAN single point with density of states (16 atoms, 84 k-points, 588-point k-mesh for the density of states, spin-polarised): 11 min on 16 vCPUs (Intel Xeon)."]}}